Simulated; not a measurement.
{"formula": "NiO2", "space_group": "P-3m1", "property": "point defect", "of": {"defect": "Cl on O's site"}, "method": {"name": "DD-RSH-CAM supercell at one k-point, with the atoms held where r²SCAN+rVV10 left them after a search in PBEsol, and corrected for its size", "program": "VASP 6.6.1, with our DFT code for the band gap and the permittivities, and pydefect 0.10.1 for the correction", "known_error": "Seventeen donors' levels were 0.19 eV from measured ones on average, but the six deeper than 0.1 eV were 0.4 off and the worst 1.7."}, "notes": ["Charges from +1 to −1 were calculated, in a supercell of 72 atoms whose images lie 9.6 Å apart. There, at one mean-value k-point, away from Γ, VASP relaxed seven defect structures with PBEsol, and then, with r²SCAN+rVV10, the best at each charge that the defect held. A relaxation stops, often at its first step in the second functional, once it is predicted to gain under 4 meV more in the first or 8 meV in the second, and that gain is counted. One that runs out of steps may have up to 50 meV left. The size correction (after Kumagai and Oba) uses a static permittivity of 4.5 to 17.9 by axis.", "VASP then ran DD-RSH-CAM on three of the defect's structures and on the perfect cell, with the atoms held. Those are the states that were stable in r²SCAN or might become so, and the hybrid hasn't tested any other charge. The valence-band top is the perfect cell's highest level, moved by r²SCAN's step from its k-point to the true top, and the gap of 2.9 eV is DD-RSH-CAM's by our DFT code. DD-RSH-CAM's share of exact exchange falls from 100% at short range to 10% at long range, which is the inverse of the crystal's electronic permittivity, and is half way between at 0.3 Å. Where a band edge is made of d levels whose shell isn't full, DD-RSH-CAM's gap can be far too wide: by 1 to 3 eV in the monoxides from MnO to NiO (Liu et al., 2020, J. Phys.: Condens. Matter 32, 015502). In our tests it is 0.7 eV too wide in TiO₂, whose shell is empty, and in LiCoO₂, whose cobalt has no moment, it is 6.5 eV where HSE06 gives 4.2.", "The host's Ni may turn high-spin beside a defect, which wasn't sought, so lower states may have been missed.", "The remaining notes are on the crystal's structure and ground state.", "The gap in r²SCAN+rVV10 is typically 20 to 30% too narrow, by our tests."], "caution": "Some of these results are doubtful; see the notes after them.", "values": {"stable_charges": null, "transition_levels": null}, "structure": {"cell": {"a": 2.772, "c": 4.335}, "sites": [["Ni", "1a", 0, 0, 0], ["O", "2d", "1/3", "2/3", 0.2168]], "relaxed_in": "r²SCAN+rVV10", "starting_structure": "a calculated one from the Materials Project"}, "ground_state": {"method": "r²SCAN+rVV10", "program": "our DFT code", "energy_above_hull_meV_per_atom": 19, "magnetic_order": "none"}, "notes_on_the_results": {"notes": ["Its levels in DD-RSH-CAM aren't settled, since not every run finished soundly.", "Counting from the valence-band top, the study from r²SCAN+rVV10's energies, in HSE06's gap of 2.5 eV, has (+1/0) at 1.67 eV; (0/−1) at 2.10 eV. That puts (+1/0) 0.81 eV and (0/−1) 0.38 eV below HSE06's conduction-band bottom.", "These further numbers aren't settled. By DD-RSH-CAM's own states, at +1 and −1, the charge is −1 throughout the gap."]}, "run_times": {"this_property": ["Our DFT code, r²SCAN DFPT permittivity and Born charges with their ground state (3 atoms, 847 k-points, further k-points of its own for the field's response): 15 s on 4 vCPUs (AMD EPYC).", "Our DFT code, RPA@r²SCAN dielectric matrix at one q-point with its ground state (3 atoms, 18 k-points, 259 empty bands, 150 eV screening cutoff): 2 s on 4 vCPUs (AMD EPYC).", "Our DFT code, DD-RSH-CAM single point (3 atoms, 600 k-points): 10 s on 16 vCPUs (AMD EPYC).", "Our DFT code, DD-RSH-CAM's screened stand-in single point with band energies (3 atoms, 600 k-points, bands at 5 k-points): 26 s on 16 vCPUs (AMD EPYC).", "Our DFT code, r²SCAN single point, 2 runs (3 atoms): 4 s (384 k-points) and 4 s (1,521 k-points) on 4 vCPUs (AMD EPYC).", "Our DFT code, r²SCAN single point with band energies, 3 runs (3 atoms): from 4 s (384 k-points, bands at 256 k-points) to 4 s (756 k-points, bands at 4 k-points) on 4 vCPUs (AMD EPYC), summing to 12 s.", "Our DFT code, HSE06 single point with band energies (3 atoms, 600 k-points, bands at 5 k-points): 29 s on 16 vCPUs (AMD EPYC).", "Our DFT code, r²SCAN DFPT Γ-point phonons, permittivity and Born charges with their ground state (3 atoms, 847 k-points, further k-points of its own for the field's response): 17 s on 4 vCPUs (AMD EPYC).", "pydefect, finite-size charge corrections, 9 runs: 2 to 3 s each on 4 vCPUs, summing to 19 s.", "Its runs, timed or not, include those on the perfect crystal, and the semilocal search for the defect's structures."]}}